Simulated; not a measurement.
{"formula": "GdRh3C", "space_group": "Pm-3m", "property": "magnetic moments under pressure", "method": {"name": "r²SCAN, from cells of slightly less and more volume with the shape and atoms relaxed, at 0 K", "program": "dft", "known_error": "In our tests of r²SCAN on three strongly magnetic metals, the net moment's fall with pressure was within 12% of the measured one in two of them, but three times too small in YFe₂, and in 29 crystals whose d ln m/d ln V was 1 or more, another meta-GGA found no magnetic order in half, and typically differed by a factor of two in the rest."}, "notes": ["The remaining notes are on the crystal's structure and ground state.", "r²SCAN can choose the wrong magnetic order in a metal."], "caution": "The crystal's structure or ground state is in some doubt; see the notes after the results.", "structure": {"cell": {"a": 4.166}, "sites": [["Gd", "1a", 0, 0, 0], ["Rh", "3c", 0, 0.5, 0.5], ["C", "1b", 0.5, 0.5, 0.5]], "relaxed_in": "r²SCAN", "starting_structure": "a calculated one from the Materials Project"}, "values": {"log_moment_slope_with_log_volume": 0.03, "hydrostatic_bulk_modulus_GPa": 209}, "ground_state": {"method": "r²SCAN", "program": "dft", "energy_above_hull_meV_per_atom": 7, "magnetic_order": "antiferromagnetic", "kind_of_order_is_decided_in_this_method": false}, "notes_on_the_results": {"notes": ["With 2% less and more volume (steps of 0.02 in ln V), and the shape and atoms relaxed, in the same magnetic order, the pressure changes by +4.38 and −3.99 GPa, which is a bulk modulus of 209 GPa.", "The integral of the spin density's size, which is 1.44 μB per atom, changes by −0.06% when squeezed and by +0.06% when stretched, so d ln m/d ln V is 0.03.", "The remaining notes are on the crystal's structure and ground state.", "The magnetic order is undecided, since the lowest states are too close to rank with confidence."]}, "run_times": {"this_property": ["r²SCAN relaxation in a fixed cell, 3 runs (10 atoms, 9×9×9 k-mesh, spin-polarised, 1 step): 9 to 12 s each on 16 vCPUs (AMD EPYC), summing to 31 s."]}}